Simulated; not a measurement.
{"formula": "SrAl12", "space_group": "I4/mmm", "property": "relaxed structure and formation energy", "method": {"name": "r²SCAN", "program": "dft", "known_error": "On alloys and other crystals with few anions or none in our tests, it missed measured formation enthalpies by 0.05 eV per atom and volumes by 1.5% on average. Its competing phases and elements may have used any of our builds. Put on one zero, their energies agreed within 0.13 meV per atom in nine of ten, but about one magnetic run in fifty ended in another state."}, "notes": ["A learned potential took the relaxation's first steps, and DFT finished it. No distortion of lower symmetry was looked for, except any that an order of spins or orbitals brings, so the crystal may be unstable against one.", "The hull is built from a list of measured and predicted phases of these elements, in the same method. Most of those were relaxed by a learned potential and then loosely by DFT, which in a few left the potential's cell as it was.", "The states at the Fermi level are averaged over about 0.1 eV.", "A label such as Al1 counts that element's sites, in the structure's order.", "The formation energy is relative to fcc Sr (ferromagnetic in r²SCAN, unlike the real metal; the moments lower that metal by about 8 meV per Sr atom) and fcc Al.", "Our list of phases has no other structure of this formula, so none was compared."], "structure": {"cell": {"a": 9.352, "c": 5.379}, "sites": [["Sr", "2a", 0, 0, 0], ["Al", "8f", 0.25, 0.25, 0.25], ["Al", "8i", 0.3562, 0, 0], ["Al", "8j", 0.2718, 0.5, 0]], "relaxed_in": "r²SCAN", "before_relaxation": {"source": "a calculated one from the Alexandria database", "space_group": "I4/mmm", "cell": {"a": 9.389, "c": 5.465}, "sites": [["Sr", "2a", 0, 0, 0], ["Al", "8f", 0.25, 0.25, 0.25], ["Al", "8i", 0.3576, 0, 0], ["Al", "8j", 0.2753, 0.5, 0]]}}, "values": {"formation_energy_eV_per_atom": -0.049, "energy_above_hull_meV_per_atom": 51, "cohesive_energy_eV_per_atom": 3.5, "band_gap_eV": 0.0, "states_at_fermi_level_per_eV_per_atom": 0.41, "unenhanced_sommerfeld_coefficient_mJ_per_K2_per_mol_of_atoms": 0.96, "density_g_per_cm3": 2.9, "volume_Å3_per_atom": 18.09, "magnetic_order": "none", "dimensions_of_bonding": 3, "is_polar": false, "nearest_neighbours_Å": {"Al–Al": 2.69, "Sr–Al": 3.33}, "neighbours": {"Sr": "20 Al (4 at 3.33, 8 at 3.43 and 8 at 3.57 Å)", "Al1": "10 Al (2 at 2.69, 4 at 2.70 and 4 at 2.87 Å) and 2 Sr at 3.57 Å [icosahedron]", "Al2": "13 Al at 2.69 to 3.29 Å and 1 Sr at 3.33 Å", "Al3": "10 Al at 2.70 to 3.02 Å and 2 Sr at 3.43 Å [distorted icosahedron]"}, "lowest_mixture_of_other_formulas": [{"formula": "Al", "share_of_atoms": 0.615}, {"formula": "SrAl4", "space_group": "I4/mmm", "share_of_atoms": 0.385, "formation_energy_eV_per_atom": -0.26, "structure_is_from": "the Materials Project"}], "energy_above_that_mixture_meV_per_atom": 51}, "notes_on_the_results": {"notes": ["The relaxed crystal is itself among the listed phases, one from Alexandria.", "No moments survive from a start with parallel spins."]}, "run_times": {"relaxation_and_ground_state": ["The learned potential PET-MAD, first guess at the structure, which DFT may not use (13 atoms): 12 s on 4 vCPUs (Intel Xeon).", "r²SCAN single point, 4 runs (13 atoms): from 4 s (160 k-points, light settings) to 10 s (384 k-points) on 4 vCPUs (AMD EPYC), summing to 30 s.", "r²SCAN relaxation (13 atoms, 160 k-points, 5 steps): 6 s on 16 vCPUs (AMD EPYC).", "r²SCAN single point with band energies (13 atoms, 180 k-points, bands at 94 k-points): 7 s on 16 vCPUs (AMD EPYC).", "Together these used 6.3 vCPU-minutes."]}}